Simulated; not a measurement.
{"fragment": "SiF4", "formula": "SiF4", "face": "Ti₅Si₃(0001)", "about": "Part of a network of reactions for the thermal atomic layer deposition of Ti5Si3 on itself. The slab was cut from the crystal at rev-vdW-DF2's lattice (a = 7.444, c = 5.105 Å), and is 7.7 Å thick, with its lowest 53% of atoms held and Si and Ti outermost. In rev-vdW-DF2 it had the lowest surface energy of 13 endings of 3 low-index faces that aren't polar, each in its smallest cell, at chemical potentials midway between those of the film's equilibria with its two neighbouring solids. It's a magnet in rev-vdW-DF2, with up to 0.3 μB on an atom, and the learned potentials that proposed its structures take no spin. In rev-vdW-DF2's tests of this slab with Cl, CO and an adatom, a finer k-mesh than the energies' moved an energy of adsorption by up to 0.005 eV (0.2%), and more held layers by 0.08 eV (3.8%), where the percentages are of those energies' mean size. The moments lie in the slab's held underside, and the calculated crystal has none. They vary by a few μB a cell with the method and the k-mesh, at little cost in energy. r²SCAN+rVV10 would make the clean slab a stronger magnet, and 10 meV an atom lower than without spin, but that state isn't used.", "method": "Plane-wave PAW DFT. rev-vdW-DF2 made the structures and vibrations, from starts that learned potentials proposed, and r²SCAN+rVV10, optB88-vdW and RPBE are single points on those structures. optB88-vdW is close kin to rev-vdW-DF2, so their agreement shows little, and RPBE has no dispersion, so it binds large fragments too weakly. A star marks what is adsorbed. Each fragment is alone in its cell on a clean face, where a film that grows is crowded and rough. Energies are electronic, with no zero-point energy unless they say so. The slab is Ti54Si36, with its lowest 48 atoms held, in a cell of 1.44 nm² by 25 Å, with a dipole correction. Its k-mesh is 2×2 shifted for structures and 3×3 shifted for energies, which are extrapolated from a Gaussian smearing of 0.2 eV. Each energy had a search for lower electronic states. rev-vdW-DF2's also tested for a magnet, and the other methods have spin only where it found one. Free molecules and solids were relaxed in rev-vdW-DF2 too, in cells and meshes of their own, and each method has one cutoff for them and the slab. Atoms count as bonded within 1.22 times the sum of their covalent radii plus 0.1 Å, and hollows of different stacking aren't told apart. Wavenumbers are with the slab held still, so by the reduced mass the stretch of a bond to one of its atoms is too low, by up to about half where that atom is much the lighter.", "search": "The learned potential PET-MAD relaxed 112 starts, which were made by bringing the free molecule down onto the face, and as that could put its centre on the slab, 72 more that were docked. It then tried 96 changes to the lowest. Another learned potential relaxed 144 more starts. DFT relaxed 2 of the proposed structures.", "known_errors": ["Against 9 binding energies of H, O and small molecules on Ru, Rh and Ir, derived from measurements, the mean absolute error was 0.33 eV (29% of the mean size) in rev-vdW-DF2, 0.49 (43%) in r²SCAN+rVV10, 0.33 (29%) in optB88-vdW and 0.29 (25%) in RPBE. In rev-vdW-DF2, all of them were too strong. RPBE's error is mostly that of NH₃ and two alkanes, which it binds too weakly or not at all. In rev-vdW-DF2, 7 differences between them of over 0.2 eV (0.61 on average) were 25% off, and 100% had the right sign. So rev-vdW-DF2 missed our pass mark (0.2 eV and 25%, with differences under 50% off and 85% right in sign). Trends between faces are barely tested. No measured case had a halogen, a precursor or a large ligand, or was on Mo or a compound.", "A random 75 early fragments were searched again, about three times as hard and from another seed. In rev-vdW-DF2 that found a state over 0.1 eV lower (3% of a mean formation energy) in 6 of them, by at most 0.8 eV. The larger ones among them had had about 50 to 65 starts on PET-MAD, where later ones have 112."], "adsorption_energy_eV": {"reaction": "SiF4(g) → SiF4*", "rev-vdW-DF2": -1.47, "r²SCAN+rVV10": -1.63, "optB88-vdW": -1.49, "RPBE": -0.56, "range": "1.07 eV, 83% of their mean size (0.16 eV without RPBE)", "signs": "agree"}, "formation_energy_eV": {"reaction": "4 HF(g) + SiH4(g) → SiF4* + 4 H2(g)", "rev-vdW-DF2": -6.62, "r²SCAN+rVV10": -7.17, "optB88-vdW": -6.84, "RPBE": -5.19, "range": "1.98 eV, 31% of their mean size (0.55 eV without RPBE)", "signs": "agree"}, "desorption": {"about": "Whole, by detailed balance with an ideal gas, assuming that every collision sticks with no barrier, on 15 sites a nm². It may react sooner. The adsorbate's atoms vibrate harmonically on a rigid slab, with imaginary modes and those under 50 cm⁻¹ raised to that, which understates the entropy of what is loosely bound.", "°C": [200, 300, 400], "rev-vdW-DF2_zero_point_change_on_adsorbing_eV": -0.02, "free_energy_of_adsorption_at_10_Pa_eV": {"rev-vdW-DF2": [-0.25, 0.0, 0.24], "r²SCAN+rVV10": [-0.41, -0.16, 0.08], "optB88-vdW": [-0.27, -0.02, 0.23], "RPBE": [0.66, 0.91, 1.16]}, "log10_rate_constant_per_s": {"rev-vdW-DF2": [1.2, 3.8, 5.6], "r²SCAN+rVV10": [-0.5, 2.4, 4.4], "optB88-vdW": [1.1, 3.7, 5.5], "RPBE": [11.0, 11.9, 12.5], "range": [11.5, 9.5, 8.1], "range_without_RPBE": [1.7, 1.4, 1.2]}}, "in_rev-vdW-DF2": {"bonded": "F to 1 Ti (×3); Si to 3 Ti", "bonds_to_the_slab_Å": {"F1–Ti(s)": [2.06], "Si2–Ti(s)": [2.65, 2.65, 2.96], "F4–Ti(s)": [2.06], "F5–Ti(s)": [2.26]}, "own_bonds_Å": {"F1–Si2": 1.79, "Si2–F3": 1.6, "Si2–F4": 1.79, "Si2–F5": 1.69}, "bader_charge_e": -1.25, "bader_charges_e": {"F1": -0.83, "Si2": 2.1, "F3": -0.83, "F4": -0.83, "F5": -0.86}, "work_function_eV": {"clean": 4.54, "with_it": 5.08}, "d_band_centre_of_the_bonded_atoms_when_clean_eV": 0.95, "moment_of_the_cell_μB": {"clean": 2.07, "with_it": 2.4}, "largest_move_of_a_slab_atom_Å": 0.2, "wavenumbers_cm-1": "69 105 129 134 192 213 217 240 324 402 430 466 551 645 859", "structure_Å": "F1 0.00 0.00 1.93; Si2 -1.76 -0.28 1.97; F3 -1.76 0.27 3.48; F4 -3.53 0.00 1.93; F5 -1.77 -1.96 2.16; Ti(s) -0.21 0.31 -0.09; Ti(s) -1.76 -2.45 -0.05; Ti(s) -3.32 0.31 -0.09"}, "doubts": ["Some of these results are doubtful; see the notes after them."], "notes_on_the_results": {"doubts": ["It has no spin in r²SCAN+rVV10, which would make the slab a stronger magnet. Its energy includes rev-vdW-DF2's change with spin less the clean slab's, of -0.01 eV.", "It had the program's warning on its electronic state: unconfirmed state."]}, "run_times": ["a search for a fragment's poses with the learned potential PET-MAD (95 atoms): 1,346 s on 16 vCPUs (AMD EPYC).", "relaxations with a learned potential, and not DFT (95 atoms): 11 s on one shared H100.", "rev-vdW-DF2 relaxation of a slab, 3 runs (90 to 95 atoms): 360 to 1,625 s each on 16 vCPUs (AMD EPYC, Intel Xeon).", "rev-vdW-DF2 single point on a slab, with a search for lower electronic states, 5 runs (90 to 95 atoms): 38 to 9,352 s each on 16 vCPUs (AMD EPYC, Intel Xeon).", "r²SCAN+rVV10 single point on a slab, with a search for lower electronic states, 2 runs (90 to 95 atoms): 334 to 739 s each on 16 vCPUs (Intel Xeon).", "optB88-vdW single point on a slab, with a search for lower electronic states, 2 runs (90 to 95 atoms): 889 to 1,965 s each on 16 vCPUs (AMD EPYC, Intel Xeon).", "RPBE single point on a slab, with a search for lower electronic states, 2 runs (90 to 95 atoms): 957 to 1,175 s each on 16 vCPUs (AMD EPYC).", "rev-vdW-DF2 force constants of an adsorbate by finite differences in the DFT code (95 atoms): 1,193 s on 16 vCPUs (AMD EPYC)."]}